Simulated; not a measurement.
{"formula": "YAg2Ge2", "space_group": "I4/mmm", "property": "electric field gradients and quadrupole couplings", "method": {"name": "r²SCAN", "program": "dft", "known_error": "In our tests on 74 crystals, 83 quadrupole couplings of various elements lay typically 10% from the measured ones, and within 25% four times in five, though small ones can be far off."}, "notes": ["The gradients are for atoms at rest. Vzz is the tensor's principal value of largest size. A coupling is the size of eQVzz/h, for the isotope's tabulated quadrupole moment Q (Stone, IAEA, INDC(NDS)-0833, 2021)."], "caution": "Some of these results are doubtful; see the notes after them.", "values": {"sites": {"Y": {"Vzz_1e21_V_per_m2": 2.22, "asymmetry": 0.0}, "Ag": {"Vzz_1e21_V_per_m2": -3.1, "asymmetry": 0.0}, "Ge": {"Vzz_1e21_V_per_m2": 4.7, "asymmetry": 0.0, "Vzz_axis": "along c (towards a neighbouring Ge)", "isotope": "73Ge", "quadrupole_coupling_size_MHz": 22.3, "highest_NQR_line_MHz": 3.71}}}, "structure": {"cell": {"a": 4.191, "c": 11.169}, "sites": [["Y", "2a", 0, 0, 0], ["Ag", "4d", 0, 0.5, 0.25], ["Ge", "4e", 0, 0, 0.3927]], "relaxed_in": "r²SCAN", "starting_structure": "a calculated one from the Open Quantum Materials Database"}, "ground_state": {"method": "r²SCAN", "program": "dft", "energy_above_hull_meV_per_atom": 40, "magnetic_order": "none"}, "notes_on_the_results": {"notes": ["By Löwdin's projections, Ge's p orbital along the axis of Vzz holds 0.97 electrons, and the two across it 1.18 each on average. These counts move charge from anions to cations, so they compare only between sites with like neighbours, and to about 0.03 electron. In our tests such counts followed large changes of a gradient, but not always those of about 10%.", "At Y and Ag, a coarser mesh of k-points may change the gradient by up to a quarter, or by 0.04 × 10²¹ V/m² where it is small."]}, "run_times": {"this_property": ["r²SCAN single point with electric field gradients, 2 runs (5 atoms): 37 s (1,944 k-points) and 61 s (4,000 k-points) on 4 vCPUs (Intel Xeon).", "r²SCAN single point (5 atoms, 864 k-points): 13 s on 4 vCPUs (Intel Xeon).", "Together these used 7.4 vCPU-minutes."]}}